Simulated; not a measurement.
{"material": "amorphous SiO₂/largely crystalline HfO₂ with an oxide layer of W, at 3.6×10¹⁴ cations/cm²", "family": "thinner and thicker dipole layers between amorphous silica and largely crystalline hafnia", "design": {"dopant": "W", "codopant": null, "share": 50, "cations": 4}, "added_cations_1e14_per_cm2": {"W": 3.63}, "method": "Learned potentials made this structure. NEP89 quenched the two films, and PET-MAD relaxed them, and then, with every mass set to 25 u, melted the middle of the stack at 5000 K, held it at 3200 K for 4.5 ps, cooled it to 1400 K in 9 ps and then to 100 K, and relaxed it. r²SCAN at 500 eV (PAW, Γ point, dipole correction) then relaxed it for up to 12 steps, towards 0.12 eV/Å. Atoms tagged 0 stayed where the potentials put them, and those tagged 2 moved as one body. The undoped stacks' and crystalline oxides' values were calculated beforehand in the DFT code, with the same PAW files. A threshold shift is the vacuum step of a blank, which is the same stack with a layer of HfO₂, less this stack's. The blank's layer has as many cations as this one. What HSE06 adds to the blank is taken from a blank with eight. No cell was tested for whether bonds still join the silica to the hafnia.", "check_against_measurements": "At this dose the method failed its check. With La, Al and Y, mean shifts from the blank were 0.165 V off, where predicting no shift gives 0.166, though the three came out in the measured order. From the stack with no layer, which wasn't the check's zero, they were 0.05 V off. The measured values were interpolated or scaled from other doses, and the other elements and quantities are unchecked at this one. No measured shift was compared for W.", "limits": "There is no silicon channel, gate metal or fixed charge, and the layer was put at the interface by hand. The potentials have no explicit long-range electrostatics. PET-MAD's energies favour large dipoles more than r²SCAN's do, so it probably exaggerates differences between layers. The slab's free faces can set its gap. The melt's height is fixed by an assumed volume for each oxide, which the added thickness mostly repeats.", "note": "This is one small glass. Its step scatters from glass to glass by 0.6 to 1.2 V, depending on the layer, so only the mean of many is a prediction. A state's shares are as the DFT code divides it among the atoms, and another division would give other shares.", "zero_of_the_shifts": "The blank only adds HfO₂ to HfO₂, which should shift nothing, yet its vacuum step lies 0.21 ± 0.05 V from that of the stack with no layer, for an unknown cause. So the zero of these shifts is unsure by about that much, and those from the blank were mostly more negative than the measured ones. This layer's mean shift is negative from the blank and positive from the stack with no layer, so the calculation doesn't show which way it moves a threshold.", "threshold_shift_of_all_cells_V": {"mean": -0.189, "standard_error": 0.075, "cells": 126, "mean_from_the_stack_with_no_layer": 0.023}, "r2SCAN": {"vacuum_step_hafnia_less_silica_eV": -1.211, "slab_gap_eV": 3.42, "highest_filled_state_shares": {"Si": 0.0, "O": 0.95, "Hf": 0.05, "W": 0.0}, "lowest_empty_state_shares": {"Si": 0.01, "O": 0.38, "Hf": 0.08, "W": 0.52}, "threshold_shift_V": -0.533, "largest_force_left_eV_per_angstrom": 0.088, "dopants": {"W": {"effective_coordination_number": 4.56, "oxygen_bond_angstrom": 1.841, "share_of_its_oxygens_on_Si": 0.39, "share_of_its_oxygens_on_Hf": 0.39}}, "Si_O_Si_bridges": 42, "oxygens_on_one_Si": 12, "O_O_bonds": 0}, "structure_from_the_learned_potentials": {"cell_angstrom": [10.5, 10.5, 29.0], "elements": "Si O O O O O O Si O Si O O Si O Si Si O O O O O O O Si O Si Si Si O Si O O Si O Si O O O Si Si O O O O O O Si Si O O O O O O Si Si O O O O O Si Si O O O O Si O Si O Si O Hf Hf O Hf Hf Hf O O Hf Hf O O Hf Hf O Hf O O O O O O O Hf O Hf Hf O O O Hf O O O O O O Hf O O Hf O O O Hf O O O Hf O O O Hf O Hf O O O O O O O Hf Hf O Hf Hf O O O O O O W O W O O O O O O W O O W O", "tags": "0001010101010001011001101010100111000001011010011110001100101100101111101222212122212212112121222111122122112211111112222221122111212121122121111111111111111111", "positions_angstrom": [[4.192, 7.309, 6.418], [10.113, 2.678, 7.094], [5.676, 0.878, 5.296], [3.372, 4.71, 11.914], [7.445, 2.252, 6.802], [4.1, 7.18, 12.436], [2.158, 2.069, 6.573], [5.459, 7.954, 12.059], [2.629, 6.923, 6.191], [0.211, 4.749, 15.252], [1.363, 6.406, 8.519], [2.343, 7.026, 10.741], [7.486, 5.762, 8.753], [6.693, 7.176, 8.64], [5.198, 10.013, 6.115], [9.418, 1.335, 10.422], [8.448, 8.192, 6.552], [7.679, 5.381, 10.308], [8.369, 7.87, 11.042], [10.499, 6.681, 6.151], [5.989, 3.708, 5.428], [2.924, 2.343, 11.084], [0.073, 8.192, 9.838], [3.377, 1.341, 7.368], [3.437, 4.827, 15.094], [1.363, 6.176, 6.891], [4.009, 3.322, 15.071], [5.959, 2.256, 6.179], [5.732, 9.192, 13.014], [1.162, 3.162, 7.254], [6.44, 9.789, 7.137], [7.734, 2.951, 16.483], [0.941, 6.826, 9.993], [9.404, 10.315, 10.986], [8.837, 1.728, 7.399], [5.156, 6.067, 6.059], [8.263, 9.516, 8.955], [6.666, 4.734, 7.799], [5.213, 7.354, 9.256], [0.001, 5.746, 12.549], [4.788, 8.552, 5.512], [2.169, 9.966, 15.349], [4.646, 6.02, 10.028], [4.737, 2.256, 7.279], [6.848, 0.799, 13.921], [1.644, 3.34, 8.81], [6.424, 5.077, 6.205], [6.24, 9.809, 14.414], [3.718, 2.558, 16.447], [8.85, 7.136, 17.372], [0.555, 4.664, 13.624], [8.926, 6.031, 8.069], [8.643, 1.626, 9.007], [3.774, 10.405, 6.785], [3.774, 3.161, 12.171], [7.891, 6.419, 11.558], [4.245, 7.67, 8.016], [7.83, 5.786, 5.704], [5.356, 8.426, 10.486], [1.404, 4.589, 6.568], [0.878, 6.125, 15.888], [9.17, 8.948, 10.173], [8.938, 6.659, 6.559], [8.978, 0.225, 6.787], [3.466, 2.656, 13.677], [2.813, 1.052, 8.866], [0.251, 5.654, 10.929], [1.968, 2.088, 9.814], [0.498, 1.664, 10.333], [3.591, 6.169, 11.28], [6.518, 6.743, 12.3], [8.029, 9.513, 7.344], [9.1, 4.885, 15.284], [9.488, 1.551, 23.277], [4.24, 9.384, 22.176], [0.741, 7.945, 23.7], [5.989, 1.549, 23.278], [6.846, 7.656, 16.878], [9.488, 6.8, 23.276], [4.606, 7.556, 16.501], [2.49, 8.268, 21.884], [7.738, 9.387, 22.179], [2.489, 6.797, 23.273], [0.442, 6.91, 19.062], [0.735, 5.505, 23.643], [0.739, 4.134, 22.174], [7.856, 3.096, 18.496], [7.734, 5.507, 23.649], [2.68, 0.266, 19.586], [5.871, 3.949, 18.26], [7.74, 2.699, 23.703], [6.232, 9.254, 17.859], [5.989, 3.02, 21.888], [2.137, 2.089, 18.808], [7.74, 7.948, 23.704], [4.238, 7.946, 23.702], [7.737, 4.137, 22.177], [7.443, 1.286, 19.142], [2.93, 6.253, 16.281], [6.022, 10.314, 19.468], [7.833, 9.47, 20.103], [2.489, 3.017, 21.882], [4.237, 2.696, 23.702], [2.252, 5.943, 19.627], [7.734, 0.258, 23.652], [9.477, 0.298, 21.692], [7.177, 8.816, 15.247], [1.389, 9.798, 12.836], [0.741, 2.696, 23.701], [2.484, 0.293, 21.691], [9.024, 6.076, 19.25], [7.713, 4.452, 20.055], [4.202, 9.514, 20.12], [0.686, 3.397, 18.192], [10.414, 8.712, 15.186], [4.09, 6.677, 19.34], [9.783, 2.07, 18.76], [0.739, 9.384, 22.175], [9.487, 8.272, 21.888], [5.984, 0.297, 21.692], [0.735, 0.255, 23.644], [4.239, 4.135, 22.175], [2.485, 5.543, 21.69], [3.353, 10.196, 17.709], [4.899, 10.069, 15.33], [5.989, 6.797, 23.276], [5.983, 5.546, 21.69], [5.661, 5.512, 19.625], [2.174, 7.981, 17.258], [7.056, 6.719, 18.883], [4.239, 0.254, 23.647], [6.713, 5.776, 15.807], [5.99, 8.27, 21.888], [0.909, 4.382, 19.998], [9.476, 5.547, 21.691], [4.016, 3.0, 18.372], [9.395, 0.171, 19.468], [9.488, 3.021, 21.888], [2.489, 1.548, 23.275], [0.095, 8.064, 17.159], [4.238, 5.504, 23.646], [9.387, 4.535, 18.127], [4.616, 1.381, 19.274], [0.832, 9.989, 20.012], [2.844, 7.751, 14.726], [8.894, 5.818, 12.651], [6.927, 1.89, 12.394], [8.604, 2.198, 11.574], [7.353, 4.174, 15.208], [0.67, 3.516, 16.176], [7.635, 3.506, 13.541], [9.854, 9.712, 17.843], [4.029, 4.216, 20.083], [5.419, 2.943, 12.026], [5.614, 3.47, 14.985], [3.516, 9.216, 16.253], [2.526, 4.865, 17.891], [6.533, 0.683, 11.261], [1.29, 8.587, 14.024], [0.66, 7.166, 13.004]]}, "structure_after_r2SCAN": {"cell_angstrom": [10.5, 10.5, 29.0], "elements": "Si O O O O O O Si O Si O O Si O Si Si O O O O O O O Si O Si Si Si O Si O O Si O Si O O O Si Si O O O O O O Si Si O O O O O O Si Si O O O O O Si Si O O O O Si O Si O Si O Hf Hf O Hf Hf Hf O O Hf Hf O O Hf Hf O Hf O O O O O O O Hf O Hf Hf O O O Hf O O O O O O Hf O O Hf O O O Hf O O O Hf O O O Hf O Hf O O O O O O O Hf Hf O Hf Hf O O O O O O W O W O O O O O O W O O W O", "tags": "0001010101010001011001101010100111000001011010011110001100101100101111101222212122212212112121222111122122112211111112222221122111212121122121111111111111111111", "positions_angstrom": [[4.192, 7.309, 6.418], [10.113, 2.678, 7.094], [5.676, 0.878, 5.296], [3.175, 4.843, 11.833], [7.445, 2.252, 6.802], [4.101, 7.245, 12.44], [2.158, 2.069, 6.573], [5.436, 8.056, 12.041], [2.629, 6.923, 6.191], [0.066, 5.09, 15.195], [1.363, 6.406, 8.519], [2.382, 7.235, 10.677], [7.486, 5.762, 8.753], [6.693, 7.176, 8.64], [5.198, 10.013, 6.115], [9.391, 1.393, 10.442], [8.448, 8.192, 6.552], [7.639, 5.411, 10.321], [8.395, 7.903, 10.991], [10.499, 6.681, 6.151], [5.989, 3.708, 5.428], [2.893, 2.402, 11.076], [0.103, 8.328, 9.781], [3.377, 1.341, 7.368], [3.192, 5.174, 15.008], [1.363, 6.176, 6.891], [3.834, 3.696, 14.99], [5.959, 2.256, 6.179], [5.662, 9.362, 12.92], [1.162, 3.162, 7.254], [6.44, 9.789, 7.137], [7.49, 3.369, 16.392], [0.976, 6.97, 9.955], [9.321, 10.377, 11.018], [8.837, 1.728, 7.399], [5.156, 6.067, 6.059], [8.263, 9.516, 8.955], [6.666, 4.734, 7.799], [5.213, 7.354, 9.256], [-0.008, 5.986, 12.512], [4.788, 8.552, 5.512], [1.956, 10.344, 15.227], [4.635, 6.047, 10.049], [4.737, 2.256, 7.279], [6.684, 1.072, 13.802], [1.644, 3.34, 8.81], [6.424, 5.077, 6.205], [6.066, 10.097, 14.296], [3.59, 2.95, 16.385], [8.634, 7.577, 17.285], [0.547, 4.949, 13.618], [8.926, 6.031, 8.069], [8.643, 1.626, 9.007], [3.774, 10.405, 6.785], [3.668, 3.329, 12.129], [7.865, 6.493, 11.535], [4.245, 7.67, 8.016], [7.83, 5.786, 5.704], [5.347, 8.463, 10.453], [1.404, 4.589, 6.568], [0.677, 6.501, 15.799], [9.179, 9.016, 10.171], [8.938, 6.659, 6.559], [8.978, 0.225, 6.787], [3.331, 2.909, 13.651], [2.813, 1.052, 8.866], [0.296, 5.827, 10.917], [1.956, 2.087, 9.812], [0.481, 1.665, 10.326], [3.548, 6.288, 11.259], [6.526, 6.878, 12.315], [8.029, 9.513, 7.344], [8.954, 5.2, 15.165], [9.22, 2.066, 23.178], [3.972, 9.9, 22.076], [0.473, 8.46, 23.601], [5.721, 2.064, 23.178], [6.602, 8.065, 16.803], [9.22, 7.316, 23.176], [4.398, 7.937, 16.403], [2.222, 8.783, 21.784], [7.47, 9.902, 22.08], [2.221, 7.312, 23.174], [0.217, 7.376, 18.95], [0.468, 6.02, 23.543], [0.471, 4.649, 22.075], [7.594, 3.556, 18.394], [7.466, 6.022, 23.55], [2.422, 0.728, 19.478], [5.62, 4.421, 18.178], [7.472, 3.214, 23.604], [5.957, 9.69, 17.746], [5.721, 3.535, 21.788], [1.891, 2.555, 18.731], [7.472, 8.464, 23.604], [3.97, 8.461, 23.602], [7.469, 4.652, 22.078], [7.172, 1.738, 19.002], [2.718, 6.63, 16.167], [5.76, 10.771, 19.348], [7.566, 9.947, 20.002], [2.221, 3.532, 21.783], [3.969, 3.211, 23.602], [2.042, 6.414, 19.524], [7.466, 0.773, 23.552], [9.209, 0.813, 21.593], [7.025, 9.202, 15.198], [1.21, 10.126, 12.711], [0.473, 3.211, 23.602], [2.216, 0.808, 21.592], [8.807, 6.52, 19.151], [7.46, 4.925, 19.958], [3.937, 9.992, 20.023], [0.429, 3.839, 18.149], [10.208, 9.094, 15.063], [3.866, 7.159, 19.226], [9.513, 2.531, 18.703], [0.471, 9.899, 22.076], [9.22, 8.787, 21.788], [5.716, 0.812, 21.592], [0.468, 0.77, 23.545], [3.971, 4.65, 22.075], [2.217, 6.058, 21.591], [3.112, 10.626, 17.58], [4.685, 10.39, 15.14], [5.721, 7.313, 23.177], [5.715, 6.061, 21.59], [5.426, 5.981, 19.532], [1.958, 8.382, 17.125], [6.825, 7.177, 18.786], [3.971, 0.77, 23.548], [6.586, 6.179, 15.689], [5.722, 8.786, 21.789], [0.634, 4.886, 19.907], [9.208, 6.062, 21.591], [3.77, 3.467, 18.291], [9.127, 0.631, 19.36], [9.22, 3.537, 21.788], [2.221, 2.063, 23.175], [-0.143, 8.51, 17.063], [3.97, 6.019, 23.547], [9.133, 4.983, 18.02], [4.352, 1.84, 19.178], [0.57, 10.46, 19.911], [2.679, 8.139, 14.61], [8.891, 5.925, 12.608], [6.839, 2.147, 12.293], [8.582, 2.316, 11.552], [7.182, 4.566, 15.073], [0.498, 3.878, 16.153], [7.475, 3.773, 13.44], [9.611, 10.159, 17.741], [3.765, 4.722, 19.989], [5.312, 3.202, 11.984], [5.422, 3.936, 14.854], [3.304, 9.611, 16.148], [2.311, 5.298, 17.809], [6.378, 0.982, 11.144], [1.1, 8.943, 13.927], [0.529, 7.475, 12.922]]}, "run_times": ["melt and quench of 2 cells with the learned potential PET-MAD, 64 runs (160 atoms): 2,167 to 4,503 s each on 4 vCPUs (AMD EPYC, Intel Xeon).", "r²SCAN relaxation, 128 runs (160 atoms): 120 to 863 s each on 16 vCPUs (AMD EPYC, Intel Xeon).", "HSE06 single point, 4 runs (160 atoms): 440 to 1,287 s each on 16 vCPUs (AMD EPYC, Intel Xeon)."]}